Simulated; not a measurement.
{"formula": "Na3Ce2NpN6", "space_group": "C2/m", "property": "band gap", "method": {"name": "HSE06, without phonons or spin–orbit coupling, but for the values that name the coupling", "program": "dft", "known_error": "In our three tests on gaps that end in an empty f level, HSE06 without spin–orbit coupling lay 0 to 1.1 eV above the measured optical gap."}, "notes": ["The change that spin–orbit coupling makes to the gap is from HSE06 made self-consistent with it.", "Coordinates of k are in the reciprocal axes of the conventional cell."], "values": {"band_gap_eV": 2.41, "gap_type": "indirect", "valence_top_at": "Γ", "conduction_bottom_at": "zone-boundary point k = (0, 1, 0.5)", "least_direct_gap_eV": 2.46, "least_direct_gap_at": "zone-boundary point k = (0, 0, 0.5)", "band_gap_with_spin_orbit_eV": 2.16, "gap_type_with_spin_orbit": "indirect, but nearly direct", "least_direct_gap_with_spin_orbit_eV": 2.18}, "structure": {"cell": {"a": 6.109, "b": 10.603, "c": 5.95, "beta": 109.89}, "sites": [["Na", "2a", 0, 0, 0], ["Na", "4g", 0, 0.3422, 0], ["Ce", "4h", 0, 0.167, 0.5], ["Np", "2d", 0, 0.5, 0.5], ["N", "4i", 0.2569, 0, 0.6842], ["N", "8j", 0.2133, 0.3483, 0.6877]], "relaxed_in": "r²SCAN", "starting_structure": "a calculated one from the Alexandria database"}, "ground_state": {"method": "r²SCAN", "program": "dft", "energy_above_hull_meV_per_atom": 17, "band_gap_eV": 1.04, "band_gap_with_spin_orbit_eV": 0.81, "magnetic_order": "none"}, "run_times": {"this_property": ["HSE06 single point with band energies, 2 runs (12 atoms): 37 s (3×3×3 k-mesh, bands at 3 k-points) and 75 s (100 k-points, bands at 6 k-points) on 16 vCPUs.", "HSE06+SOC single point with band energies (12 atoms, 3×3×3 k-mesh, bands at 3 k-points): 2.0 min on 16 vCPUs (AMD EPYC).", "Together these used 63 vCPU-minutes."]}}